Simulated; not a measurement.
{"formula": "YSc2N3", "space_group": "P-3m1", "property": "point defect", "of": {"defect": "interstitial Sc"}, "method": {"name": "DD-RSH-CAM supercell at one k-point, with the atoms held where r²SCAN left them after a search in PBEsol, and corrected for its size", "program": "VASP 6.6.1, with our DFT code for the band gap and the permittivities, and pydefect 0.10.1 for the correction"}, "notes": ["Charges from +3 to +1 were calculated, in a supercell of 54 atoms whose images lie 9.8 Å apart. There, at one mean-value k-point, away from Γ, VASP relaxed six defect structures with PBEsol, and then, with r²SCAN, the best at each charge that the defect held. A relaxation stops, often at its first step in the second functional, once it is predicted to gain under 4 meV more in the first or 8 meV in the second, and that gain is counted. One that runs out of steps may have up to 50 meV left. The size correction (after Kumagai and Oba) uses a static permittivity of 59.", "Only its likeliest places were calculated, so a lower one may have been missed. Only the nearest neighbours are listed, so longer bonds may be left out.", "A shallow level's depth isn't the hybrid's own, since the model takes its mass and permittivity from the study in r²SCAN."], "caution": "Some of these results are doubtful; see the notes after them.", "structure": {"cell": {"a": 3.278, "c": 8.029}, "sites": [["Y", "1a", 0, 0, 0], ["Sc", "2d", "1/3", "2/3", 0.3404], ["N", "1b", 0, 0, 0.5], ["N", "2d", "1/3", "2/3", 0.8198]], "relaxed_in": "r²SCAN", "starting_structure": "a calculated one from the Open Quantum Materials Database"}, "values": {"host_band_gap_eV": 0.92, "stable_charges": [3, 2, 1, 0], "further_charges_may_be_stable": true, "transition_levels": [{"charges": "+3/+2", "above_valence_band_eV": 0.92, "below_conduction_band_eV": 0.0, "kind": "shallow donor"}, {"charges": "+2/+1", "above_valence_band_eV": 0.92, "below_conduction_band_eV": 0.0, "kind": "shallow donor"}, {"charges": "+1/0", "above_valence_band_eV": 0.92, "below_conduction_band_eV": 0.0, "kind": "shallow donor"}]}, "ground_state": {"method": "r²SCAN", "program": "our DFT code", "energy_above_hull_meV_per_atom": 54, "magnetic_order": "none"}, "notes_on_the_results": {"notes": ["VASP then ran DD-RSH-CAM on two of the defect's structures and on the perfect cell, with the atoms held. Those are the states that were stable in r²SCAN or might become so, with any other spin that lay lowest in PBEsol but that neither of the two could hold, and the hybrid hasn't tested any other charge. The valence-band top is the perfect cell's highest level, moved by r²SCAN's step from its k-point to the true top, and the gap of 0.9 eV is DD-RSH-CAM's by our DFT code. DD-RSH-CAM's share of exact exchange falls from 100% at short range to 10% at long range, which is the inverse of the crystal's electronic permittivity, and is half way between at 0.3 Å.", "As the Fermi level rises through the gap, the defect's charge goes from +3 to +2, then +1, then 0. (+3/+2) is shallow: no deeper state of its electron was found, and a hydrogen-like model with a calculated band mass of 0.24 free-electron masses binds it by under 0.01 eV. (+2/+1) is shallow: no deeper state of its electron was found, and a hydrogen-like model with a calculated band mass of 0.24 free-electron masses binds it by under 0.01 eV. (+1/0) is shallow: no supercell had that charge, and a hydrogen-like model with a calculated band mass of 0.24 free-electron masses binds it by under 0.01 eV. No negative state was found to be stable in the gap.", "Counting from the valence-band top, the study from r²SCAN's energies, in HSE06's gap of 0.9 eV, has (+3/+2) shallow, under 0.01 eV from the conduction-band bottom by a hydrogen-like model; (+2/+1) shallow, under 0.01 eV from the conduction-band bottom by a hydrogen-like model; (+1/0) shallow, under 0.01 eV from the conduction-band bottom by a hydrogen-like model.", "At a charge of +3, it has 4 N at 2.01 Å and 3 Sc at 2.42 Å.", "In DD-RSH-CAM some of the charge is in a band at a charge of +2, so that state is left out.", "Where Sc has a partly filled d or f shell, its levels are less sure, since its structures and spins come from semilocal functionals, and a hybrid too can misplace such a shell. No run was made at a charge of 0, so a deeper state there isn't ruled out. No run was made at a negative charge, since the search stops where PBEsol shows no level of the defect's own for more electrons, so such a state isn't ruled out.", "These further numbers aren't settled. A state at a charge of +2 isn't counted, since some of the charge is in a band. If it is counted, then by DD-RSH-CAM's own states, at +3 and +2, (+3/+2) lies 0.85 eV inside the conduction band. The energy of so spread an electron depends on the cell. At its one k-point, the perfect crystal's lowest empty level lies 1.40 eV above the conduction-band bottom, and the electron gains up to 0.21 eV by exchange with itself.", "The remaining notes are on the crystal's structure and ground state.", "In r²SCAN, a gap as narrow as this crystal's is often half the real one, or less."], "on_the_method": {"known_error": "This sort of defect wasn't checked systematically, but donors' levels deeper than 0.1 eV were 0.4 eV from measured ones on average, and anion vacancies' 0.2 eV."}}, "run_times": {"this_property": ["Our DFT code, r²SCAN DFPT permittivity and Born charges with their ground state (6 atoms, 400 k-points, 1,176-point k-mesh for the density and further k-points of its own for the field's response): 17 s on 16 vCPUs (AMD EPYC).", "Our DFT code, RPA@r²SCAN dielectric matrix at one q-point with its ground state (6 atoms, 9 k-points, 671 empty bands, 150 eV screening cutoff): 7 s on 4 vCPUs (AMD EPYC).", "Our DFT code, DD-RSH-CAM single point (6 atoms, 243 k-points): 18 s on 16 vCPUs (AMD EPYC).", "Our DFT code, DD-RSH-CAM's screened stand-in single point with band energies (6 atoms, 243 k-points, bands at 1 k-point): 28 s on 16 vCPUs (AMD EPYC).", "Our DFT code, r²SCAN single point (6 atoms, 144 k-points): 7 s on 4 vCPUs (Intel Xeon Platinum 8488C).", "Our DFT code, HSE06 single point with band energies (6 atoms, 243 k-points, bands at 1 k-point): 19 s on 16 vCPUs (AMD EPYC).", "Our DFT code, r²SCAN single point with band energies (6 atoms, 243 k-points, bands at 4 k-points): 4 s on 4 vCPUs (Intel Xeon 6975P-C).", "Our DFT code, r²SCAN DFPT Γ-point phonons, permittivity and Born charges with their ground state (6 atoms, 400 k-points, 1,176-point k-mesh for the density and further k-points of its own for the field's response): 26 s on 16 vCPUs (AMD EPYC).", "pydefect, finite-size charge corrections, 9 runs: 2 to 3 s each on 4 vCPUs, summing to 22 s.", "Its runs, timed or not, include those on the perfect crystal, and the semilocal search for the defect's structures."]}}